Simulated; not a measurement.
{"formula": "La2SnO2", "space_group": "I4/mmm", "property": "electric field gradients and quadrupole couplings", "method": {"name": "r²SCAN", "program": "dft", "known_error": "In our tests on 74 crystals, 83 quadrupole couplings of various elements lay typically 10% from the measured ones, and within 25% four times in five, though small ones can be far off."}, "notes": ["The gradients are for atoms at rest. Vzz is the tensor's principal value of largest size. A coupling is the size of eQVzz/h, for the isotope's tabulated quadrupole moment Q (Stone, IAEA, INDC(NDS)-0833, 2021).", "Spin–orbit coupling is left out, which can move the gradients at and beside Sn. In our tests it moved some heavy elements' by next to nothing, and Bi's in Bi₂Se₃ by over half."], "caution": "Some of these results are doubtful; see the notes after them.", "structure": {"cell": {"a": 4.011, "c": 14.88}, "sites": [["La", "4e", 0, 0, 0.3334], ["Sn", "2a", 0, 0, 0], ["O", "4d", 0, 0.5, 0.25]], "relaxed_in": "r²SCAN", "starting_structure": "a calculated one from the Alexandria database"}, "values": {"sites": {"La": {"Vzz_1e21_V_per_m2": 3.68, "asymmetry": 0.0, "Vzz_axis": "along c", "isotope": "139La", "quadrupole_coupling_size_MHz": 18.3, "highest_NQR_line_MHz": 3.93}, "Sn": {"Vzz_1e21_V_per_m2": -43.7, "asymmetry": 0.0}, "O": {"Vzz_1e21_V_per_m2": 0.74, "asymmetry": 0.0, "isotope": "17O", "quadrupole_coupling_size_MHz": 0.458, "highest_NQR_line_MHz": 0.137}}}, "ground_state": {"method": "r²SCAN", "program": "dft", "energy_above_hull_meV_per_atom": 0, "magnetic_order": "none"}, "notes_on_the_results": {"notes": ["At Sn and O, a coarser mesh of k-points may change the gradient by up to a quarter, or by 0.04 × 10²¹ V/m² where it is small."]}, "run_times": {"this_property": ["r²SCAN single point with electric field gradients, 2 runs (5 atoms): 13 s (1,728 k-points) and 19 s (3,200 k-points) on 4 vCPUs (AMD EPYC)."]}}